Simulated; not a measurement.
{"formula": "Y4RuRh2", "space_group": "I4/mmm", "property": "Bader charges", "method": {"name": "r²SCAN, with Bader's analysis of the density", "program": "our DFT code", "known_error": "In our tests on over 100 crystals, our DFT code's and VASP's mean charges of an element differed by 0.01 e in the median, and by about 0.3 e at most, in perchlorates, where our DFT code's match a calculation with all the electrons."}, "notes": ["A Bader charge is not an oxidation state: in a salt it's usually smaller, and in an alloy it also counts how the atoms share the space.", "Our own script averages the atoms' charges, and gives any maximum of the density on a bond between two like atoms of a non-metal or metalloid to those atoms.", "Electrons between the atoms, as in an electride, count as an atom's unless the density has a maximum there."], "values": {"mean_charges_e": {"Y": 1.49, "Ru": -1.98, "Rh": -1.99}, "mean_basin_volumes_Å3": {"Y": 16.8, "Ru": 30.4, "Rh": 30.0}}, "structure": {"cell": {"a": 6.786, "c": 6.85}, "sites": [["Y", "8f", 0.25, 0.25, 0.25], ["Ru", "2a", 0, 0, 0], ["Rh", "4c", 0, 0.5, 0]], "relaxed_in": "r²SCAN", "starting_structure": "a calculated one from the Alexandria database"}, "ground_state": {"method": "r²SCAN", "program": "our DFT code", "energy_above_hull_meV_per_atom": 70, "magnetic_order": "none"}, "run_times": {"this_property": ["Our DFT code, r²SCAN single point with Bader charges (7 atoms, 576 k-points): 20 s on 4 vCPUs (Intel Xeon)."]}}